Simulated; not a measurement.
{"material": "amorphous MgAl₂O₄", "defect": "W in place of Al", "method": "These results are calculated by density functional theory, in the hybrid HSE06 unless a key names another functional. The film is modelled by 6 periodic cells, with no surface, which were chosen from 8 for a low energy and a wide gap. First the learned potential PET-MAD-S 1.6 quenched them from the melt at about 60 K/ps, with springs to keep hot anions from pairing. r²SCAN then aged each by keeping whichever of over 100 local disturbances lowered it, and r²SCAN+rVV10 relaxed it to zero stress. Plain r²SCAN then relaxed its atoms once more. Each site is a random Al atom of a cell. The film only relaxes about the defect, and isn't melted or annealed with it, so an impurity that was there during growth may be bonded otherwise. Our plane-wave PAW DFT code relaxed each charge at fixed volume and spin, first in r²SCAN (500 eV) from distorted starts and from the neighbouring charges' structures, and then in HSE06 (450 eV) from the best of those, at the k-point (¼, ¼, ¼), with Γ too for the band edges. Spin–orbit coupling and zero-point motion are left out. Charged cells have Kumagai and Oba's correction, and vertical levels that of Gake et al., both in our own code, with the film's dielectric constants from perturbation theory in r²SCAN, at Γ in one to three of its cells.", "known_error": "In our tests, mostly on vacancies, H and main-group guests in oxides and nitrides, a site's thermodynamic level in HSE06 moved by 0.05 eV in VASP at the same structures (root mean square), by 0.2 in a cell four times as large, and by 0.2 with 60% more starts, which moved a mean of six sites by 0.1. Most hardly moved, and a few by 1 eV or more. Those starts moved HSE06's vertical levels by 0.4 eV, and formation energies in both HSE06 and r²SCAN by 0.2, apart from two sites in Si₃N₄. Where we compared them, HSE06's gaps of such cells lay from about 1.5 eV under measured ones (SiO₂ and AlN) to about 1 over (Nb₂O₅), so whether a level near an edge is in a real film's gap isn't settled.", "check_against_measurements": "In HSE06, eleven vertical levels in amorphous oxides were 0.9 eV from measured absorption, photoemission and detrapping energies (root mean square), which misses our bar of 0.6, though an absorption also has the attraction that these leave out. The error in a change was 1.2 eV, against 2.1 for predicting none. HSE06's thermodynamic levels in two silicate glasses failed against redox potentials in melts: under 80% of pairs were in order, and changes were worse than predicting none. A melt compensates each charge and these cells don't, and the errors follow the defect's charge, by about 1 eV for each unit.", "definitions": "A level is the Fermi level at which two relaxed charges are equal in energy, whatever barrier lies between them. A vertical level keeps the atoms of its first charge, and has no attraction between electron and hole. Each method's edges are its own highest filled and lowest empty levels of the same cell with nothing added. They can be tail states, and they and the film's own traps can lie on the miscoordinated atoms that a fast quench leaves. U is the level at which a charge gains an electron less that at which it loses one. It is given only at sites where every carrier is on or beside the defect, and the spin on the W changes in both steps with no bond between anions made or broken, so its mean needn't be the difference of the mean levels. A carrier counts as spread if under about half of it lies in a sphere of 15 atoms' volume. So small a cell can't hold a shallow, hydrogen-like state. A state with no unpaired electron is spin-restricted. Each method has its own state of each charge, which is the lowest that it found, except that one with a spread carrier has to be 0.7 eV lower to count, and one with a carrier trapped elsewhere 0.5 eV. Charges that weren't tried can be lower, as the film itself can trap further carriers. A bond is any contact within 0.45 Å of the covalent radii's sum that no third atom bridges at over 80°. Formation energies have the Fermi level at the method's own valence edge, and exchange atoms with bcc W and fcc Al. They leave out what the glass itself gained, where undoing the defect shows a gain. If the W held all the change, its formal valence would be the charge plus 3. An atom's spin or share is that in its Voronoi cell.", "charges_tried": ["+3", "+2", "+1", "0", "−1"], "site": "4 of 6", "place_angstrom": [1.63, 2.19, 6.66], "bonds_of_the_Al_that_was_there_in_r2scan": "O at 1.77, O at 1.77, O at 1.78, O at 1.78 Å", "the_host_cells_atoms_by_number_of_bonds_in_r2scan": {"Al": {"4": 17, "5": 12, "6": 1}, "Mg": {"4": 2, "5": 10, "6": 3}, "O": {"3": 31, "4": 28, "5": 1}}, "structure_before_relaxing_made_from_the_r2scan_host": {"lattice_angstrom": [[10.444, 0.222, -0.094], [0.224, 10.214, -0.147], [-0.093, -0.145, 10.696]], "positions_angstrom": {"Al1": [1.56, 7.45, 5.1], "Al2": [9.04, 6.85, 1.68], "Al3": [9.81, 1.46, 1.77], "Al4": [3.2, 3.42, 0.84], "Al5": [8.44, 3.86, 2.87], "Al6": [8.09, 1.88, 8.45], "Al7": [9.81, 1.36, 4.62], "Al8": [7.35, 6.23, 4.12], "Al9": [9.14, 6.56, 6.67], "Al10": [1.12, 4.91, 5.64], "Al11": [6.88, 1.6, 2.47], "Al12": [9.56, 4.02, 7.74], "Al13": [4.34, 8.57, 5.95], "Al14": [4.89, 1.39, 5.29], "Al15": [9.99, 6.61, 9.59], "Al16": [5.8, 3.65, 0.7], "Al17": [0.41, 9.26, 9.66], "Al18": [5.21, 4.76, 3.37], "Al19": [2.48, 5.48, 3.13], "Al20": [4.63, 5.59, 9.39], "Al21": [2.87, 0.14, 8.32], "Al22": [5.43, 0.89, 10.17], "Al23": [9.54, 8.55, 4.09], "Al24": [2.09, 7.3, 8.08], "Al25": [6.61, 6.91, 7.16], "Al26": [8.11, 9.04, 8.88], "Al27": [4.19, 0.54, 2.51], "Al28": [6.11, 6.61, 1.08], "Al29": [0.45, 1.93, 9.69], "Mg30": [7.06, 9.34, 1.25], "Mg31": [1.3, 8.36, 2.09], "Mg32": [10.09, 9.68, 6.64], "Mg33": [7.19, 3.07, 5.45], "Mg34": [5.02, 8.3, 9.54], "Mg35": [2.17, 4.36, 9.06], "Mg36": [2.09, 2.47, 3.36], "Mg37": [4.05, 5.4, 6.24], "Mg38": [6.93, 9.64, 4.4], "Mg39": [0.44, 4.18, 1.06], "Mg40": [4.25, 7.99, 2.67], "Mg41": [4.82, 2.73, 8.03], "Mg42": [2.34, 0.21, 0.55], "Mg43": [2.3, 10.03, 4.06], "Mg44": [2.82, 6.97, 0.18], "O45": [9.09, 5.72, 8.35], "O46": [3.42, 5.05, -0.1], "O47": [1.19, 6.08, 9.14], "O48": [3.03, 9.58, 2.22], "O49": [10.14, 7.71, 5.7], "O50": [7.15, 3.19, 1.75], "O51": [6.05, 5.21, 0.01], "O52": [2.13, 6.29, 6.5], "O53": [0.07, 0.75, 0.32], "O54": [0.87, 3.11, 7.97], "O55": [8.77, 2.72, 4.21], "O56": [1.8, 3.33, 5.32], "O57": [7.84, 7.93, 4.11], "O58": [1.18, 5.92, 4.21], "O59": [5.8, 6.38, 2.85], "O60": [5.37, 2.8, 6.18], "O61": [1.35, 0.5, 9.12], "O62": [10.02, 5.01, 6.24], "O63": [6.7, 9.49, 9.87], "O64": [6.29, 1.48, 4.11], "O65": [3.06, 1.74, 1.6], "O66": [0.76, 8.47, 8.05], "O67": [2.63, 6.87, 2.15], "O68": [5.97, 6.66, 8.73], "O69": [1.65, 8.66, 0.1], "O70": [5.64, 9.43, 2.85], "O71": [3.16, 1.57, 7.33], "O72": [8.26, 0.61, 2.05], "O73": [6.42, 1.73, 8.91], "O74": [8.63, 5.62, 2.92], "O75": [0.89, 8.78, 4.16], "O76": [5.43, 9.94, 5.75], "O77": [9.87, 8.18, 2.36], "O78": [3.94, -0.04, 9.73], "O79": [4.83, 7.7, 0.66], "O80": [3.22, 8.86, 7.28], "O81": [6.76, 4.44, 4.1], "O82": [4.64, 3.85, 2.01], "O83": [7.59, 6.01, 5.95], "O84": [9.02, 10.15, 4.85], "O85": [0.5, 1.07, 3.29], "O86": [0.56, 0.92, 6.05], "O87": [10.03, 6.04, 0.49], "O88": [8.81, 0.24, 8.41], "O89": [9.7, 3.21, 1.79], "O90": [2.01, 4.08, 2.23], "O91": [7.96, 8.05, 7.43], "O92": [8.31, 2.92, 7.04], "O93": [5.66, 0.99, 1.31], "O94": [7.58, 7.48, 1.01], "O95": [4.03, 4.53, 8.05], "O96": [3.52, 1.23, 4.17], "O97": [3.22, 8.22, 4.66], "O98": [5.18, 7.06, 6.16], "O99": [3.52, 7.06, 9.07], "O100": [1.53, 3.05, 10.5], "O101": [9.43, 8.31, 9.82], "O102": [4.6, 2.6, 10.32], "O103": [3.79, 5.1, 4.29], "O104": [9.31, 2.89, 9.31], "W105": [1.63, 2.19, 6.66]}}, "gap_in_hse06_ev": 5.07, "gap_in_r2scan_ev": 3.99, "levels": [{"charges": "+3/+2", "above_valence_edge_in_hse06_ev": 1.45, "below_conduction_edge_in_hse06_ev": 3.62, "above_valence_edge_in_r2scan_ev": 0.73}, {"charges": "+2/+1", "above_valence_edge_in_hse06_ev": 2.66, "below_conduction_edge_in_hse06_ev": 2.41, "above_valence_edge_in_r2scan_ev": 1.9}, {"charges": "+1/0", "above_valence_edge_in_hse06_ev": 3.29, "below_conduction_edge_in_hse06_ev": 1.78, "above_valence_edge_in_r2scan_ev": 2.27}, {"charges": "0/−1", "above_valence_edge_in_hse06_ev": 3.91, "below_conduction_edge_in_hse06_ev": 1.16, "above_valence_edge_in_r2scan_ev": 3.12}], "vertical_levels": [{"from_charge": "+3", "to_charge": "+2", "above_valence_edge_in_hse06_ev": 2.8, "below_conduction_edge_in_hse06_ev": 2.27}, {"from_charge": "+2", "to_charge": "+3", "above_valence_edge_in_hse06_ev": 0.15, "below_conduction_edge_in_hse06_ev": 4.92}, {"from_charge": "+2", "to_charge": "+1", "above_valence_edge_in_hse06_ev": 4.17, "below_conduction_edge_in_hse06_ev": 0.9}, {"from_charge": "+1", "to_charge": "+2", "above_valence_edge_in_hse06_ev": 1.15, "below_conduction_edge_in_hse06_ev": 3.92}, {"from_charge": "+1", "to_charge": "0", "above_valence_edge_in_hse06_ev": 5.42, "below_conduction_edge_in_hse06_ev": -0.35, "notes_on_hse06": ["Here it lies within the conduction band."]}, {"from_charge": "0", "to_charge": "+1", "above_valence_edge_in_hse06_ev": 1.51, "below_conduction_edge_in_hse06_ev": 3.56}, {"from_charge": "0", "to_charge": "−1", "above_valence_edge_in_hse06_ev": 5.17, "below_conduction_edge_in_hse06_ev": -0.1, "notes_on_hse06": ["Here it lies within the conduction band."]}, {"from_charge": "−1", "to_charge": "0", "above_valence_edge_in_hse06_ev": 2.65, "below_conduction_edge_in_hse06_ev": 2.42}], "u_by_charge_in_hse06_ev": {"+2": 1.21, "+1": 0.63, "0": 0.62}, "states_in_hse06": [{"charge": "+3", "unpaired_electrons": 0, "lowest_of_the_charges_tried_at_fermi_levels": "below 1.45 eV", "formation_energy_in_r2scan_ev": 1.06, "correction_included_in_hse06_ev": 2.6, "bonds_of_the_added_W": "O at 1.77, O at 1.82, O at 1.83, O at 1.85, O at 2.03 Å", "unpaired_electrons_tried_in_either_method": [0], "starts": {"HSE06": 1, "r²SCAN": 9}, "largest_force_ev_per_angstrom": 0.02, "relaxed_positions_of_atoms_that_moved_over_0.15_angstrom": {"Al7": [9.54, 1.26, 4.56], "Al10": [1.01, 5.15, 5.65], "Al21": [2.85, 0.1, 8.47], "Al27": [4.48, 0.57, 2.41], "Al29": [0.43, 1.81, 9.96], "Mg32": [9.76, 9.33, 6.76], "Mg33": [7.19, 3.41, 5.63], "Mg36": [1.97, 2.43, 3.2], "Mg37": [4.03, 5.56, 6.23], "Mg38": [6.87, 9.44, 4.42], "Mg41": [5.01, 2.85, 8.12], "Mg42": [2.5, 0.14, 0.64], "O48": [3.23, 9.69, 2.33], "O53": [-0.04, 0.69, 0.41], "O54": [1.06, 3.27, 7.71], "O55": [8.37, 2.51, 4.1], "O56": [1.75, 3.57, 5.23], "O57": [7.86, 7.82, 4.22], "O64": [5.45, 1.61, 3.64], "O70": [5.81, 9.36, 2.78], "O71": [3.15, 1.62, 7.52], "O72": [8.21, 0.6, 2.22], "O76": [5.39, 10.02, 5.63], "O83": [7.49, 5.87, 6.01], "O84": [8.93, 10.04, 4.96], "O86": [0.39, 1.15, 6.07], "O93": [5.79, 0.97, 1.2], "O96": [2.94, 1.42, 4.94], "O104": [9.48, 2.84, 9.2], "W105": [1.78, 2.19, 6.42]}}, {"charge": "+2", "unpaired_electrons": 1, "carriers": "on or beside the defect", "lowest_of_the_charges_tried_at_fermi_levels": "above 1.45 eV and below 2.66 eV", "formation_energy_in_r2scan_ev": 1.79, "correction_included_in_hse06_ev": 1.29, "bonds_of_the_added_W": "O at 1.79, O at 1.87, O at 1.93, O at 1.95, O at 2.06 Å", "atoms_with_most_spin": [{"atom": "W105", "spin": 0.73}], "unpaired_electrons_tried_in_either_method": [1], "starts": {"HSE06": 1, "r²SCAN": 12}, "largest_force_ev_per_angstrom": 0.03, "relaxed_positions_of_atoms_that_moved_over_0.15_angstrom": {"Al7": [9.53, 1.26, 4.55], "Al27": [4.48, 0.56, 2.43], "Al29": [0.44, 1.82, 9.92], "Mg32": [9.78, 9.39, 6.74], "Mg33": [7.19, 3.4, 5.63], "Mg37": [4.02, 5.57, 6.24], "Mg38": [6.86, 9.43, 4.42], "Mg41": [4.95, 2.82, 8.09], "Mg42": [2.5, 0.15, 0.65], "O48": [3.23, 9.67, 2.33], "O54": [1.06, 3.39, 7.67], "O55": [8.33, 2.49, 4.07], "O56": [1.73, 3.49, 5.13], "O57": [7.85, 7.81, 4.2], "O62": [9.89, 4.96, 6.08], "O64": [5.46, 1.57, 3.67], "O70": [5.8, 9.34, 2.77], "O71": [3.2, 1.67, 7.56], "O83": [7.47, 5.89, 6.0], "O84": [8.89, 10.04, 4.91], "O86": [0.28, 1.09, 6.1], "O93": [5.79, 0.96, 1.22], "O96": [2.97, 1.35, 4.92], "O104": [9.49, 2.86, 9.18], "W105": [1.73, 2.1, 6.38]}}, {"charge": "+1", "unpaired_electrons": 2, "carriers": "on or beside the defect", "lowest_of_the_charges_tried_at_fermi_levels": "above 2.66 eV and below 3.29 eV", "formation_energy_in_r2scan_ev": 3.69, "correction_included_in_hse06_ev": 0.43, "bonds_of_the_added_W": "O at 1.87, O at 1.93, O at 1.96, O at 2.09, O at 2.12 Å", "atoms_with_most_spin": [{"atom": "W105", "spin": 1.49}, {"atom": "O86", "spin": 0.13, "from_the_added_atom_angstrom": 1.9, "bonds": "Al at 1.81, W at 1.93, Mg at 2.19 Å"}], "unpaired_electrons_tried_in_either_method": [0, 2], "starts": {"HSE06": 1, "r²SCAN": 13}, "largest_force_ev_per_angstrom": 0.045, "relaxed_positions_of_atoms_that_moved_over_0.15_angstrom": {"Al7": [9.59, 1.28, 4.57], "Al10": [1.03, 4.93, 5.82], "Al12": [9.63, 4.08, 7.59], "Al21": [2.93, 0.19, 8.47], "Al27": [4.49, 0.54, 2.46], "Al29": [0.44, 1.81, 9.93], "Mg33": [7.18, 3.39, 5.59], "Mg37": [3.99, 5.57, 6.25], "Mg38": [6.9, 9.42, 4.43], "Mg41": [4.95, 2.81, 8.08], "Mg42": [2.56, 0.12, 0.64], "O48": [3.26, 9.65, 2.33], "O53": [-0.11, 0.7, 0.35], "O54": [1.04, 3.69, 7.5], "O55": [8.36, 2.48, 4.03], "O56": [1.74, 3.47, 5.05], "O57": [7.88, 7.78, 4.22], "O61": [1.42, 0.5, 9.3], "O62": [9.78, 5.04, 5.97], "O64": [5.51, 1.56, 3.66], "O70": [5.82, 9.32, 2.78], "O71": [3.26, 1.68, 7.58], "O73": [6.54, 1.83, 8.97], "O80": [3.23, 9.01, 7.32], "O83": [7.41, 5.9, 5.99], "O84": [8.89, 10.06, 4.84], "O86": [0.24, 1.04, 6.11], "O93": [5.8, 0.94, 1.22], "O96": [3.03, 1.29, 4.83], "O104": [9.55, 2.87, 9.1], "W105": [1.81, 2.13, 6.35]}}, {"charge": "0", "unpaired_electrons": 1, "carriers": "on or beside the defect", "lowest_of_the_charges_tried_at_fermi_levels": "above 3.29 eV and below 3.91 eV", "formation_energy_in_r2scan_ev": 5.96, "bonds_of_the_added_W": "O at 1.89, O at 1.95, O at 2.00, O at 2.07, O at 2.21 Å", "atoms_with_most_spin": [{"atom": "W105", "spin": 0.82}], "unpaired_electrons_tried_in_either_method": [1, 3], "starts": {"HSE06": 1, "r²SCAN": 15}, "largest_force_ev_per_angstrom": 0.034, "relaxed_positions_of_atoms_that_moved_over_0.15_angstrom": {"Al1": [1.55, 7.33, 5.19], "Al3": [9.68, 1.35, 1.64], "Al7": [9.74, 1.42, 4.46], "Al10": [0.88, 4.38, 5.37], "Al14": [4.74, 1.45, 5.28], "Al21": [2.96, 0.24, 8.42], "Al27": [4.47, 0.59, 2.43], "Mg33": [7.21, 3.31, 5.56], "Mg36": [1.76, 2.29, 3.1], "Mg37": [3.92, 5.56, 6.25], "Mg38": [6.94, 9.47, 4.39], "Mg41": [4.92, 2.85, 8.05], "Mg42": [2.53, 0.18, 0.58], "O48": [3.24, 9.7, 2.36], "O52": [2.26, 6.54, 6.6], "O53": [-0.16, 0.74, 0.16], "O55": [8.25, 2.41, 3.94], "O56": [0.5, 2.79, 4.67], "O58": [1.21, 5.75, 4.32], "O60": [5.49, 2.7, 6.18], "O61": [1.5, 0.52, 9.31], "O64": [5.45, 1.62, 3.63], "O66": [0.83, 8.6, 8.11], "O69": [1.67, 8.73, 0.25], "O70": [5.82, 9.37, 2.77], "O71": [3.25, 1.76, 7.53], "O76": [5.41, 9.99, 5.57], "O80": [3.37, 9.06, 7.3], "O85": [0.36, 0.76, 3.09], "O86": [0.4, 0.84, 6.03], "O96": [2.96, 1.46, 4.86], "W105": [1.73, 2.13, 6.37]}}, {"charge": "−1", "unpaired_electrons": 2, "carriers": "on or beside the defect", "lowest_of_the_charges_tried_at_fermi_levels": "above 3.91 eV", "formation_energy_in_r2scan_ev": 9.08, "correction_included_in_hse06_ev": -0.04, "bonds_of_the_added_W": "O at 2.00, O at 2.01, O at 2.11, O at 2.13, O at 2.25, Al at 2.56 Å", "atoms_with_most_spin": [{"atom": "W105", "spin": 1.64}, {"atom": "O54", "spin": 0.1, "from_the_added_atom_angstrom": 2.1, "bonds": "Al at 1.87, Al at 1.97, Mg at 2.10, W at 2.11 Å"}], "unpaired_electrons_tried_in_either_method": [0, 2, 4], "starts": {"HSE06": 1, "r²SCAN": 14}, "largest_force_ev_per_angstrom": 0.023, "relaxed_positions_of_atoms_that_moved_over_0.15_angstrom": {"Al1": [1.54, 7.32, 5.19], "Al3": [9.69, 1.35, 1.63], "Al7": [9.82, 1.42, 4.47], "Al10": [0.89, 4.38, 5.38], "Al14": [4.74, 1.43, 5.28], "Al21": [2.97, 0.24, 8.44], "Al27": [4.46, 0.57, 2.46], "Mg33": [7.23, 3.26, 5.54], "Mg36": [1.82, 2.28, 3.15], "Mg37": [3.89, 5.53, 6.25], "Mg38": [6.94, 9.48, 4.4], "Mg42": [2.53, 0.18, 0.6], "Mg43": [2.26, 9.95, 4.19], "O48": [3.22, 9.69, 2.37], "O52": [2.25, 6.55, 6.6], "O53": [-0.17, 0.74, 0.14], "O55": [8.28, 2.39, 3.93], "O56": [0.48, 2.81, 4.65], "O58": [1.2, 5.75, 4.31], "O60": [5.5, 2.68, 6.17], "O61": [1.5, 0.52, 9.32], "O64": [5.5, 1.58, 3.65], "O66": [0.84, 8.61, 8.11], "O69": [1.68, 8.73, 0.24], "O70": [5.81, 9.35, 2.77], "O71": [3.32, 1.72, 7.57], "O75": [0.92, 8.61, 4.16], "O76": [5.42, 9.97, 5.59], "O80": [3.39, 9.03, 7.35], "O85": [0.38, 0.76, 3.06], "O86": [0.58, 0.69, 5.88], "O88": [8.76, 0.23, 8.25], "O96": [3.01, 1.43, 4.74], "W105": [1.82, 2.2, 6.34]}}]}